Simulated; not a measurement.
{"formula": "MgGaVO4", "space_group": "P4_122", "property": "altermagnetism and spin splitting", "method": {"name": "r²SCAN+U (U = 1 eV on V)", "program": "dft", "known_error": "Its classing of a given order agreed with a second analysis for all 137 antiferromagnets in our tests, and r²SCAN overstated the largest splitting by 40% in the one metal that we set against photoemission (Yang et al., arXiv:2405.12575)."}, "notes": ["These values belong to the calculated collinear order, which may well not be the real one, and another order would have others.", "The remaining notes are on the crystal's structure and ground state.", "In our tests on oxides, the gap in r²SCAN with a U missed measured ones by 0.5 eV on average, and was about as often too wide as too narrow.", "r²SCAN+U can choose the wrong magnetic order, or give one to a crystal that really has none."], "values": {"is_altermagnet": true, "largest_spin_moment_within_a_sphere_μB": 1.51, "wave_type": "d", "mean_splitting_in_the_top_1_eV_of_filled_states_eV": 0.04, "mean_splitting_in_the_bottom_1_eV_of_empty_states_eV": 0.032, "largest_splitting_in_those_filled_states_eV": 0.312, "is_clearly_below_other_sorts_of_order": false, "best_other_order_less_best_altermagnet_meV_per_magnetic_atom": 0.2}, "structure": {"cell": {"a": 5.863, "c": 8.391}, "sites": [["Mg", "4a", 0, 0.2485, 0], ["Ga", "4c", 0.2486, 0.2486, 0.375], ["V", "4b", 0.5, 0.2501, 0], ["O", "8d", 0.0127, 0.2567, 0.7522], ["O", "8d", 0.2555, 0.4904, 0.9956]], "relaxed_in": "r²SCAN+U (U = 1 eV on V)", "starting_structure": "a calculated one from the Open Quantum Materials Database"}, "ground_state": {"method": "r²SCAN+U", "program": "dft", "energy_above_hull_meV_per_atom": 0, "magnetic_order": "antiferromagnetic"}, "notes_on_the_results": {"notes": ["In the calculated order, spins are opposed in all of the V–V pairs at 2.95 Å. The real crystal's pattern can be another.", "It is an altermagnet, of d-wave type. No translation or inversion takes one spin's atoms to the other's, but a fourfold screw rotation does. So the two spins' bands are split, with a sign that changes across two surfaces through Γ. Of the orders that were searched, the best that isn't an altermagnet lies 0.6 meV per V higher. That compares the best order of each sort on the structure and k-points of the search's rougher runs, and so leaves out what each gains by relaxing. An order that alternates from cell to cell is no altermagnet. For each of the 5 distinct ways to double the cell, the one that is most like this order was also run, with no atom moved from this order's own relaxed structure. The lowest of those, which alternates across the (100) planes, lies within 0.5 meV per V of it, which is too close to rank. The energy that is given for the best other order counts the lowest of the doubled cells too.", "The splittings leave out spin–orbit coupling, and are between each band and the same band of the other spin at its k-point. A mean splitting is over a mesh of 251 k-points that is skewed to keep off the planes where symmetry allows no splitting. The largest splitting found in the top 1 eV of the filled states is 0.31 eV, between −0.61 and −0.30 eV from the valence top, at X. Bands are paired in order of energy, which understates a splitting where they cross."]}, "run_times": {"this_property": ["r²SCAN+U single point with band energies (28 atoms, 150 k-points, bands at 125 k-points, spin-polarised): 95 s on 16 vCPUs (AMD EPYC).", "r²SCAN+U single point, 6 runs (spin-polarised): from 21 s (28 atoms, 64 k-points) to 50 s (56 atoms, 32 k-points) on 16 vCPUs (AMD EPYC), summing to 3.4 min.", "Together these used 79 vCPU-minutes."]}}